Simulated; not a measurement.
{"formula": "AgZn2Te3", "space_group": "Cc", "property": "plasma frequency and Fermi velocity", "method": {"name": "r²SCAN+rVV10", "program": "The DFT code and BoltzTraP2 26.3.1", "known_error": "In our tests on 28 metals, its plasma frequencies missed the measured ones by 13% in the median and were mostly too high, most of all in the magnets Fe and FeSn, at 1.7 and 2.6 times the measured."}, "notes": ["BoltzTraP2 interpolated the bands from 464 irreducible k-points. The sums over the Fermi surface are at 300 K, without spin–orbit coupling. The plasma frequency is Drude's, unscreened. All electrons are taken to have one mean free path λ, which isn't calculated. Correlations that make electrons heavier are left out."], "values": {"plasma_frequency_eV": 2.64, "rms_fermi_velocity_1e5_m_per_s": 4.23, "resistivity_times_mean_free_path_1e-16_ohm_m2": 32.6, "lowest_plasma_frequency_eV": 2.48, "highest_plasma_frequency_eV": 2.92, "resistivity_times_mean_free_path_along_best_axis_1e-16_ohm_m2": 25.7, "resistivity_times_mean_free_path_along_worst_axis_1e-16_ohm_m2": 37.8}, "structure": {"cell": {"a": 7.536, "b": 13.097, "c": 7.398, "beta": 108.9}, "sites": [["Ag", "4a", 0, 0.0826, 0], ["Zn", "4a", 0.0002, 0.2526, 0.5048], ["Zn", "4a", 0.4982, 0.0833, 0.5038], ["Te", "4a", 0.1161, 0.4182, 0.378], ["Te", "4a", 0.1325, 0.0898, 0.3879], ["Te", "4a", 0.1316, 0.2556, 0.8804]], "relaxed_in": "r²SCAN+rVV10", "starting_structure": "a calculated one from the Alexandria database"}, "ground_state": {"method": "r²SCAN+rVV10", "program": "dft", "energy_above_hull_meV_per_atom": 79, "magnetic_order": "none"}, "notes_on_the_results": {"notes": ["The plasma frequency is 2.92 eV at 13° from [10−1], 2.49 at 12° from [101] and 2.48 along b, with a root mean square of 2.64. On their own k-mesh, these sums have 0.43 states per eV and atom at the Fermi level.", "The resistivity times λ is 25.7 × 10⁻¹⁶ Ω m² at 17° from c, 37.6 along b and 37.8 at 17° from the normal to the bc plane, with a harmonic mean of 32.6."]}, "run_times": {"this_property": ["r²SCAN+rVV10 single point with band energies, 5 runs (12 atoms, 135 k-points): from 25 s (bands at 76 k-points) to 54 s (bands at 464 k-points) on 16 vCPUs (AMD EPYC), summing to 3.4 min.", "BoltzTraP2, band interpolation and Boltzmann transport, 3 runs (12 atoms, 5 bands): from 3 s (76 irreducible k-points) to 6 s (464 irreducible k-points) on 4 vCPUs (AMD EPYC), summing to 13 s.", "Together these used 55 vCPU-minutes."]}}